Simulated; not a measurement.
{"formula": "V2CrZn", "space_group": "P4/mmm", "property": "Bader charges", "method": {"name": "r²SCAN, with Bader's analysis of the density", "program": "our DFT code", "known_error": "In our tests on over 100 crystals, our DFT code's and VASP's mean charges of an element differed by 0.01 e in the median, and by about 0.3 e at most, in perchlorates, where our DFT code's match a calculation with all the electrons."}, "notes": ["A Bader charge is not an oxidation state: in a salt it's usually smaller, and in an alloy it also counts how the atoms share the space.", "Our own script averages the atoms' charges, and gives any maximum of the density on a bond between two like atoms of a non-metal or metalloid to those atoms.", "Electrons between the atoms, as in an electride, count as an atom's unless the density has a maximum there.", "The remaining notes are on the crystal's structure and ground state.", "r²SCAN puts the magnetic metals Cr, Fe and Co too low in energy beside many of their compounds, so one that has been made can seem unstable, most of all where that element is among its competing phases."], "caution": "The crystal's structure or ground state is in some doubt; see the notes after the results.", "values": {"mean_charges_e": {"V": 0.59, "Cr": -0.43, "Zn": -0.76}, "mean_basin_volumes_Å3": {"V": 11.4, "Cr": 13.3, "Zn": 15.6}}, "structure": {"cell": {"a": 2.962, "c": 5.896}, "sites": [["V", "2g", 0, 0, 0.2282], ["Cr", "1c", 0.5, 0.5, 0], ["Zn", "1d", 0.5, 0.5, 0.5]], "relaxed_in": "r²SCAN", "starting_structure": "a calculated one from the Alexandria database"}, "ground_state": {"method": "r²SCAN", "program": "our DFT code", "energy_above_hull_meV_per_atom": 75, "magnetic_order": "antiferromagnetic"}, "notes_on_the_results": {"notes": ["The remaining notes are on the crystal's structure and ground state.", "DFT often gives a metal weak moments that the real one lacks, so this one's may not be real."]}, "run_times": {"this_property": ["Our DFT code, r²SCAN single point with Bader charges (4 atoms, 3,872 k-points, spin-polarised): 2.5 min on 4 vCPUs (AMD EPYC)."]}}